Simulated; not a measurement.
{"formula": "TlErMgBr6", "space_group": "P-31c", "property": "refractive index and optical absorption", "method": {"name": "r²SCAN+rVV10 by independent particles, moved to HSE06's gap, without excitons, local fields, phonons or spin–orbit coupling", "program": "our DFT code", "known_error": "We have no test with 4f electrons held in the core, and in our tests on 54 other crystals with direct gaps over 1.2 eV, it missed the refractive index measured below the gap by 3% on average."}, "notes": ["If p, d or f levels of Tl form a band edge, spin–orbit coupling mixes them, which can brighten a weak or forbidden transition, though not one that parity forbids, and can shrink the spread between polarisations. The 4f electrons of Er are held in the core, so every transition from or to them is missing, and the real crystal can absorb light below these onsets.", "The onsets share the error of HSE06's gap. In our tests on ten halides of Tl or Pb, HSE06 without spin–orbit coupling missed the measured gap by 0.3 eV on average, either way.", "In our tests on five halides of Tl or Pb, HSE06's gap with the coupling was 0.4 to 1.0 eV narrower than the measured one.", "The remaining notes are on the crystal's structure and ground state.", "Er is calculated as trivalent, with its 4f electrons held in the core, so their moment and levels are left out. Its PAW file is pslibrary's, regenerated with an added f projector that was set by agreement with VASP.", "The gap in r²SCAN+rVV10 is usually too narrow, but the 4f levels that are left out, above all Pr's and Tb's, can really lie inside a wide gap, and make the real one narrower still.", "With spin–orbit coupling a gap in r²SCAN+rVV10 is usually too narrow, so it needn't be nearer the real one than the gap without.", "The ground state's values with spin–orbit coupling are our DFT code's without it, plus the changes that VASP finds in r²SCAN, since our DFT code can't add it with our PAW files that hold 4f electrons in the core."], "caution": "Some of these results are doubtful; see the notes after them.", "values": {"refractive_index_at_long_wavelengths": 1.89, "electronic_permittivity": 3.59, "refractive_index_at_589_nm": 1.95, "birefringence_at_long_wavelengths": 0.0, "birefringence_at_589_nm": 0.001, "abbe_number": 24, "onset_of_direct_absorption_at_1_per_μm_eV": 4.91, "onset_above_band_gap_eV": 0.31, "onset_of_direct_absorption_at_10_per_μm_eV": 5.07, "direct_absorption_at_589_nm_per_μm": 0, "efficiency_of_an_ideal_solar_cell_0.5_μm_thick_by_direct_absorption_percent": 0.0}, "structure": {"cell": {"a": 7.044, "c": 13.965}, "sites": [["Tl", "2b", 0, 0, 0], ["Er", "2c", "1/3", "2/3", 0.25], ["Mg", "2d", "2/3", "1/3", 0.25], ["Br", "12i", 0.0092, 0.3784, 0.6373]], "relaxed_in": "r²SCAN+rVV10", "starting_structure": "a calculated one from the Alexandria database"}, "ground_state": {"method": "r²SCAN+rVV10", "program": "our DFT code", "energy_above_hull_meV_per_atom": 25, "magnetic_order_without_4f_moments": "none"}, "notes_on_the_results": {"notes": ["Every transition is moved up by 0.51 eV, which makes the least direct gap 4.60 eV, as in HSE06. That is also its band gap.", "The transition across r²SCAN+rVV10's least direct gap, at Γ, is weak: its Kane energy 2|p|²/m is 0.34 eV, as a mean over polarisations (0.00 across c and 1.0 along c). The first transition at that point whose mean Kane energy is 1 eV or more lies 0.28 eV higher.", "Direct absorption that is under 1 per μm, but can still matter in a thick piece, begins at the least direct gap of 4.60 eV.", "Some polarisation reaches 1 per μm at 4.90 eV, and at 5.03 eV all of them do, a spread of 0.13 eV. By axis, it is first reached at 4.90 eV across c and 5.03 eV along c.", "Up to 12 eV, the mean ε₂, smoothed by 0.1 eV, has peaks of 6.8 at 6.1 eV and 4.7 at 9.7 eV.", "Spin–orbit coupling, which is left out, narrows the least direct gap by an estimated 0.21 eV, and may move the onsets by as much.", "The remaining notes are on the crystal's structure and ground state.", "The ground state's band edges weren't searched for again with spin–orbit coupling, so its gap with that may be too wide."]}, "run_times": {"this_property": ["Our DFT code, HSE06 single point with band energies (18 atoms, 12 k-points, bands at 4 k-points): 2.4 min on 16 vCPUs (Intel Xeon).", "Our DFT code, r²SCAN+rVV10 single point with independent-particle optics (18 atoms, 32 k-points, 189 bands, k·p interpolation between the k-points): 2.9 min on 4 vCPUs (Intel Xeon).", "Our DFT code, r²SCAN+rVV10 single point with independent-particle optics (18 atoms, 32 k-points, 1 k-point for the optics, 59 empty bands): 71 s on 4 vCPUs (Intel Xeon).", "Together these used 55 vCPU-minutes."]}}